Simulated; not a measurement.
{"formula": "NiCuAuZn", "space_group": "Pmmm", "property": "Bader charges", "method": {"name": "r²SCAN, with Bader's analysis of the density", "program": "our DFT code", "known_error": "In our tests on over 100 crystals, our DFT code's and VASP's mean charges of an element differed by 0.01 e in the median, and by about 0.3 e at most, in perchlorates, where our DFT code's match a calculation with all the electrons."}, "notes": ["A Bader charge is not an oxidation state: in a salt it's usually smaller, and in an alloy it also counts how the atoms share the space.", "Our own script averages the atoms' charges, and gives any maximum of the density on a bond between two like atoms of a non-metal or metalloid to those atoms.", "Electrons between the atoms, as in an electride, count as an atom's unless the density has a maximum there.", "The values leave out spin–orbit coupling."], "structure": {"cell": {"a": 3.686, "b": 3.716, "c": 3.827}, "sites": [["Ni", "1a", 0, 0, 0], ["Cu", "1d", 0.5, 0, 0.5], ["Au", "1g", 0, 0.5, 0.5], ["Zn", "1f", 0.5, 0.5, 0]], "relaxed_in": "r²SCAN", "starting_structure": "a calculated one from the Alexandria database"}, "values": {"mean_charges_e": {"Ni": 0.04, "Cu": 0.16, "Au": -0.67, "Zn": 0.47}, "mean_basin_volumes_Å3": {"Ni": 11.8, "Cu": 11.3, "Au": 18.2, "Zn": 11.1}}, "ground_state": {"method": "r²SCAN", "program": "our DFT code", "energy_above_hull_meV_per_atom": 15, "magnetic_order": "none"}, "run_times": {"this_property": ["Our DFT code, r²SCAN single point with Bader charges (4 atoms, 4,056 k-points): 46 s on 4 vCPUs (AMD EPYC)."]}}